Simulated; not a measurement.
{"formula": "Ti3Al0.75Ga0.25", "space_group": "P6_3/mmc", "property": "random alloy", "of": {"alloy": "Ti3Al1-xGax", "x": 0.25}, "method": {"name": "r²SCAN on a special quasirandom cell of 64 atoms, at 0 K and without the entropy of mixing", "program": "The DFT code, and icet 4.0 for the arrangement", "known_error": "We have no test on such alloys, and in our tests on eight alloys of two metals, the mixing energy missed the measured or fitted one by 17 meV per atom on average, and by 48 in Cu–Au."}, "notes": ["Neither end member was found to have moments, and the cell was calculated without spin.", "The cell holds only 4 Ga atoms, so it is a rough stand-in for a random alloy.", "The distances are means over each shared site's 12 nearest atoms.", "The formation energy is relative to ω-Ti (lower in r²SCAN than its usual form), fcc Al and α-Ga."], "values": {"mixing_energy_meV_per_atom": 0.6, "interaction_parameter_eV_per_shared_site": 0.013, "formation_energy_eV_per_atom": -0.308, "density_g_per_cm3": 4.57, "volume_Å3_per_atom": 16.46, "volume_above_vegards_law_percent": 0.0, "mean_nearest_neighbour_distances_Å": {"Ti–Al": 2.85, "Ti–Ga": 2.84}}, "structure": {"cell": {"a": 5.732, "c": 4.627}, "sites": [["Ti", "6h", 0.8297, 0.6594, 0.25], [{"Al": 0.75, "Ga": 0.25}, "2c", "1/3", "2/3", 0.25]], "relaxed_in": "r²SCAN", "starting_structure": "one between the relaxed Ti3Al and Ti3Ga, both begun in the structure of Ti3Al, which is a calculated one from the Materials Project"}, "ground_state": {"method": "r²SCAN", "program": "dft", "energy_above_hull_meV_per_atom": 1}, "notes_on_the_results": {"notes": ["The mixing energy takes the end members on the cell's own k-points, and would be 0.6 meV per atom with them on their usual meshes. In our tests on small cells of metals, the k-points left errors of up to 4 meV per atom in the mixing energy.", "The structure is the supercell's average, in Ti3Al's symmetry, and the atoms lie up to 0.01 Å from its sites. A learned potential took the relaxation's first steps, and DFT finished it."]}, "run_times": {"this_property": ["r²SCAN single point, 5 runs (8 atoms): from 6 s (288 k-points, light settings) to 14 s (288 k-points, spin-polarised, light settings) on 4 vCPUs (AMD EPYC), summing to 48 s.", "r²SCAN relaxation (8 atoms, 392 k-points, 5 steps): 15 s on 4 vCPUs (AMD EPYC).", "r²SCAN single point with band energies (8 atoms, 441 k-points, bands at 152 k-points): 14 s on 4 vCPUs (AMD EPYC).", "The learned potential PET-MAD, first guess at the structure, which DFT may not use (8 atoms): 9 s on 4 vCPUs (AMD EPYC).", "r²SCAN single point, 7 runs (8 atoms): from 8 s (288 k-points, light settings) to 2.0 min (960 k-points) on 4 vCPUs (Intel Xeon), summing to 5.0 min.", "r²SCAN single point (64 atoms, 120 k-points): 11 min on 16 vCPUs (Intel Xeon).", "r²SCAN relaxation (8 atoms, 392 k-points, 5 steps): 19 s on 4 vCPUs (Intel Xeon).", "r²SCAN relaxation (64 atoms, 4×4×4 k-mesh, 4 steps): 7.0 min on 16 vCPUs (Intel Xeon).", "r²SCAN single point with band energies (8 atoms, 441 k-points, bands at 152 k-points): 16 s on 4 vCPUs (Intel Xeon).", "The learned potential PET-MAD, relaxations of the shaken end members, with the choice of their supercell (64 atoms): 39 s on 4 vCPUs (AMD EPYC).", "icet and the learned potential PET-MAD, search for a special quasirandom structure, and its relaxation to start DFT from (64 atoms): 27 s on 4 vCPUs (AMD EPYC).", "Together these used 5.4 vCPU-hours.", "Its runs, timed or not, include those on its pure end members."]}}